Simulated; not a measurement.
{"title": "The resistivity that dilute W adds to CoSi", "method": "Plane-wave PAW DFT in our DFT code, at 570 eV with a Fermi–Dirac smearing of 0.1 eV. In a small cell of 64 sites, r²SCAN relaxed each defect from one or more shaken starts with no symmetry, and the lowest end was searched for lower electronic and magnetic states in each functional but LAK, which is run without spin, and only where r²SCAN finds no moment. A moment that gains under 0.01 eV is dropped. That form, and up to two within 0.2 eV of it, were then relaxed with their symmetry held in a large cell of 216 sites at the crystal's own lattice, which chose between them. The resistivity is that of a lone defect in the infinite metal, to all orders in the large cell's self-consistent potential (on 5×5×5 k-points), and is averaged over its equivalent sites and orientations. One at.% is one defect for each 100 of the crystal's atoms. The final runs, which give the resistivities, moments and energies (but for those of the next lowest ends), have a smearing of 0.03 eV instead, unless a doubt says otherwise. They start from the structures and moments that were found with 0.1 eV, and have no spin where there were no moments. PBEsol, RPBE and LAK take the same structure, scaled to their own volume of the crystal. It's the cold, dilute limit, with no phonons, clusters or Kondo effect, and with no spin–orbit coupling unless that is named.", "our tests": "In our r²SCAN tests on about ten symmetric defects in six good metals, a denser mesh or a smearing of 0.04 eV changed the resistivity by at most 2%, and a cell of half the size by at most 4% (or 5% for one very weak scatterer). On 28 impurities' places, about twice as many fresh starts of the same kinds found nothing lower by more than about 0.01 eV, but other kinds of start often did. The functionals' spread is no bound on the error. In the cases that have a smearing of 0.03 eV and a denser mesh, one or three fewer divisions changed about 1,000 resistivities with no moment by a median 0.1%, and none by over 10%. Of those with a moment, they changed 2 of 164 in compounds by over 10%, and 8 of 57 in elements. In nonmagnetic hosts they changed the cells' moments by a median 6%, and about one in six by over 20%. The lab check had a smearing of 0.1 eV. Where H, B, C, N, O, F, P, S, Cl or Ar stands for a host atom, it was also searched from farther off that site. That found a lower form or pair at about one site in five, as their records say. Other guests had that search only in a few roomy hosts. About 600 of the searched sites also had a wider search in VASP, which led to a still lower form or pair at about 4% of them, so some of the rest probably have one too.", "lab check": "This method passed its lab check on elemental metals. The main method differed from the measured residual resistivities of 67 solutes and vacancies, in 12 elemental metals, by 30% on average, where our limit for passing is 35%. The 6 vacancies were off by a factor of 1.6 on average (5 too high), and the 12 solutes in cobalt by a factor of 1.6 on average (11 too low). The worst was a magnetic solute, too low by a factor of 4.9 in r²SCAN, but within a quarter in three other functionals. The main method differed from 6 less certain values, among them Ru's only two, by a factor of 2.3 on average. We found no measurement for Rh, Ir or a compound.", "host": {"formula": "CoSi", "structure": "B20", "space group": "P2_13 (198)", "a, b and c in r²SCAN, Å": [4.383, 4.383, 4.383]}, "defects": [{"defect": "W on the Co site", "the added resistivity in the dilute limit, in µΩ·cm per at.%, as a mean over directions": {"r²SCAN": 734.0, "PBEsol": 686.0, "RPBE": 702.0, "LAK": 774.0}, "the methods' range, as % of their mean": 12, "that resistivity from the small cell, in r²SCAN": {"relaxed": 773.0, "with the host's atoms left on their sites": 709.0, "relaxed, with spin–orbit coupling": 804.0}, "the relaxed defect, in r²SCAN": {"nearest atoms' distances from it, Å (and those of their sites in the perfect crystal)": ["1 Si at 2.36 (2.24)", "3 Si at 2.41 (2.30)", "3 Si at 2.52 (2.45)", "3 Co at 2.73 (2.67)", "3 Co at 2.75 (2.72)"], "largest move of a host atom, Å": 0.12, "distance from the site's middle, Å": 0.06, "swelling of the crystal at a fixed number of sites, Å³, from the stress": 11.2, "Bader charge, e": -0.07, "host atoms' median Bader charges, e": {"Co": -0.53, "Si": 0.53}}, "search": {"starts": 1}, "doubts": ["Some of these results are doubtful; see the notes after them."], "notes_on_the_results": {"doubts": ["Defects add very much in this crystal, as they do in semimetals. The value is only the slope at vanishing concentration, with the pure, cold crystal's Fermi level. A whole at.% would shift and blur the bands, and may add far less, as it may at room temperature."]}}, {"defect": "W on the Si site", "the added resistivity in the dilute limit, in µΩ·cm per at.%, as a mean over directions": {"r²SCAN": 216.0, "PBEsol": 183.0, "RPBE": 177.0, "LAK": 251.0}, "the methods' range, as % of their mean": 36, "that resistivity from the small cell, in r²SCAN": {"relaxed": 352.0, "with the host's atoms left on their sites": 365.0, "relaxed, with spin–orbit coupling": 349.0}, "the relaxed defect, in r²SCAN": {"nearest atoms' distances from it, Å (and those of their sites in the perfect crystal)": ["1 Co at 2.40 (2.22)", "3 Co at 2.40 (2.38)", "3 Co at 2.43 (2.37)", "3 Si at 2.71 (2.67)", "3 Si at 2.75 (2.74)"], "largest move of a host atom, Å": 0.18, "distance from the site's middle, Å": 0.07, "swelling of the crystal at a fixed number of sites, Å³, from the stress": 6.8, "Bader charge, e": 0.83, "host atoms' median Bader charges, e": {"Co": -0.52, "Si": 0.52}}, "search": {"starts": 1}, "doubts": ["Some of these results are doubtful; see the notes after them."], "notes_on_the_results": {"doubts": ["Defects add very much in this crystal, as they do in semimetals. The value is only the slope at vanishing concentration, with the pure, cold crystal's Fermi level. A whole at.% would shift and blur the bands, and may add far less, as it may at room temperature.", "The small cell's value is 63% higher, so the large one's may not have converged.", "In r²SCAN, PBEsol, RPBE and LAK the program warns that the defect's disturbance fills the supercell."]}}], "where it sits": {"about": "Each place's energy over the lowest one's, in eV, with any host atom that it replaces returned to the crystal. Vibrations are left out, and this doesn't say how much dissolves. The energies depend on the host's chemical potentials, and are given at the two outer bounds, where one of its own point defects costs nothing. A compound that forms a second phase first can stop an eV or more short of either. A functional is left out if those defects lack it, or if in it they would form by themselves. A place that is lowest at both bounds is lowest at any composition, and otherwise these don't settle it.", "at the bound that is rich in Co": {"on the Co site": {"r²SCAN": 2.03, "PBEsol": 2.6, "RPBE": 2.09}, "on the Si site": {"r²SCAN": 0.0, "PBEsol": 0.0, "RPBE": 0.0}}, "at the bound that is rich in Si": {"on the Co site": {"r²SCAN": 0.0, "PBEsol": 0.0, "RPBE": 0.0}, "on the Si site": {"r²SCAN": 1.21, "PBEsol": 1.4, "RPBE": 1.29}}, "halfway between those": {"on the Co site": {"r²SCAN": 0.41, "PBEsol": 0.6, "RPBE": 0.4}, "on the Si site": {"r²SCAN": 0.0, "PBEsol": 0.0, "RPBE": 0.0}}}, "series": ["The resistivity of W in place of an atom in conductors for wiring (those whose own defects typically add over 60 µΩ·cm per at.%)", "The resistivity of foreign atoms on the Co site of CoSi", "The resistivity of foreign atoms on the Si site of CoSi"], "structures, in r²SCAN": {"crystal": {"primitive vectors, Å": [[4.3829, 0.0, 0.0], [0.0, 4.3829, 0.0], [0.0, 0.0, 4.3829]], "atoms, Å": ["Co 0.6382 0.6382 0.6382", "Co 1.5533 3.7447 2.8296", "Co 3.7447 2.8296 1.5533", "Co 2.8296 1.5533 3.7447", "Si 3.6974 3.6974 3.6974", "Si 2.877 0.6855 1.5059", "Si 0.6855 1.5059 2.877", "Si 1.5059 2.877 0.6855"], "supercell, in primitive vectors": [[3, 0, 0], [0, 3, 0], [0, 0, 3]]}, "W on the Co site": {"place in the crystal, Å": [0.638, 0.638, 0.638], "nearest atoms, from there": ["W -0.033 -0.033 -0.033", "Si -1.393 -1.393 -1.393", "Si 0.079 0.912 -2.25", "Si 0.912 -2.25 0.079", "Si -2.25 0.079 0.912", "Si 2.307 0.05 0.899", "Si 0.05 0.899 2.307", "Si 0.899 2.307 0.05", "Co 2.21 0.936 -1.306", "Co 0.936 -1.306 2.21", "Co -1.306 2.21 0.936", "Co 0.975 -1.291 -2.232", "Co -2.232 0.975 -1.291", "Co -1.291 -2.232 0.975", "Si 3.065 -1.332 -1.31", "Si -1.31 3.065 -1.332", "Si -1.332 -1.31 3.065", "Co 0.919 3.129 2.211", "Co 3.129 2.211 0.919", "Co 2.211 0.919 3.129", "Co 0.937 3.139 -2.218", "Co 3.139 -2.218 0.937", "Co -2.218 0.937 3.139", "Si 0.055 -3.526 -2.154", "Si -2.154 0.055 -3.526", "Si -3.526 -2.154 0.055"]}, "W on the Si site": {"place in the crystal, Å": [3.697, 3.697, 3.697], "nearest atoms, from there": ["W 0.042 0.042 0.042", "Co -2.2 0.008 -0.903", "Co 0.008 -0.903 -2.2", "Co -0.903 -2.2 0.008", "Co 0.028 -0.87 2.257", "Co -0.87 2.257 0.028", "Co 2.257 0.028 -0.87", "Co 1.426 1.426 1.426", "Si -2.203 -0.835 1.36", "Si -0.835 1.36 -2.203", "Si 1.36 -2.203 -0.835", "Si -0.819 1.403 2.216", "Si 2.216 -0.819 1.403", "Si 1.403 2.216 -0.819", "Co -3.049 1.326 1.315", "Co 1.315 -3.049 1.326", "Co 1.326 1.315 -3.049", "Si -0.829 -3.034 2.201", "Si -3.034 2.201 -0.829", "Si 2.201 -0.829 -3.034", "Si -0.838 -3.051 -2.225", "Si -3.051 -2.225 -0.838", "Si -2.225 -0.838 -3.051", "Co -2.142 0.042 3.516", "Co 0.042 3.516 -2.142", "Co 3.516 -2.142 0.042"]}}, "run_times": ["r²SCAN relaxation of the perfect crystal in our DFT code (8 atoms): 13 s on 8 vCPUs (AMD EPYC).", "r²SCAN relaxations from several starts, without symmetry, in our DFT code, 2 runs (64 atoms): 321 to 775 s each on 16 vCPUs (AMD EPYC).", "r²SCAN search for lower electronic states in our DFT code, 2 runs (64 atoms): 284 to 889 s each on 16 vCPUs (AMD EPYC).", "PBEsol stresses of the perfect crystal, for its volume, in our DFT code (8 atoms): 18 s on 8 vCPUs (AMD EPYC).", "PBEsol search for lower electronic states in our DFT code, 2 runs (64 atoms): 113 to 118 s each on 16 vCPUs (AMD EPYC).", "RPBE stresses of the perfect crystal, for its volume, in our DFT code (8 atoms): 19 s on 8 vCPUs (AMD EPYC).", "RPBE search for lower electronic states in our DFT code, 2 runs (64 atoms): 122 to 151 s each on 16 vCPUs (AMD EPYC).", "r²SCAN relaxation in our DFT code, 2 runs (216 atoms): 259 to 261 s each on 16 vCPUs (AMD EPYC).", "r²SCAN residual resistivity in our DFT code, 8 runs (64 to 216 atoms): 16 to 80 s each on one H100.", "r²SCAN single point on the perfect supercell in our DFT code, 2 runs (64 to 216 atoms): 18 to 170 s each on 16 vCPUs (Intel Xeon).", "r²SCAN single point on the perfect supercell in our DFT code (216 atoms): 10 s on one H100.", "PBEsol residual resistivity in our DFT code, 4 runs (216 atoms): 26 to 67 s each on one H100.", "PBEsol single point on the perfect supercell in our DFT code (216 atoms): 205 s on 16 vCPUs (Intel Xeon).", "PBEsol single point on the perfect supercell in our DFT code (216 atoms): 46 s on one H100.", "RPBE residual resistivity in our DFT code, 4 runs (216 atoms): 56 to 63 s each on one H100.", "RPBE single point on the perfect supercell in our DFT code (216 atoms): 93 s on 16 vCPUs (Intel Xeon).", "RPBE single point on the perfect supercell in our DFT code (216 atoms): 13 s on one H100.", "LAK stresses of the perfect crystal, for its volume, in our DFT code (8 atoms): 24 s on 8 vCPUs (AMD EPYC).", "LAK residual resistivity in our DFT code, 4 runs (216 atoms): 38 to 50 s each on one H100.", "r²SCAN+SOC residual resistivity in our DFT code, 2 runs (64 atoms): 26 to 197 s each on one H100.", "r²SCAN stresses of the perfect crystal, for its volume, in our DFT code (8 atoms): 35 s on 8 vCPUs (AMD EPYC)."]}